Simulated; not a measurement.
{"material": "amorphous SiO₂/largely crystalline HfO₂ with an oxide layer of 50% Be and 50% Ga", "family": "dipole layers between amorphous silica and largely crystalline hafnia", "design": {"dopant": "Be", "codopant": "Ga", "share": 50}, "added_cations_1e14_per_cm2": {"Be": 3.63, "Ga": 3.63}, "method": "Learned potentials made this structure. NEP89 quenched the two films, and PET-MAD relaxed them, and then, with every mass set to 25 u, melted the middle of the stack at 5000 K, held it at 3200 K for 4.5 ps, cooled it to 1400 K in 9 ps and then to 100 K, and relaxed it. r²SCAN at 500 eV (PAW, Γ point, dipole correction) then relaxed it for up to 12 steps, towards 0.12 eV/Å. Atoms tagged 0 stayed where the potentials put them, and those tagged 2 moved as one body. The undoped stacks' and crystalline oxides' values were calculated beforehand in the DFT code, with the same PAW files. A threshold shift is the vacuum step of a blank, which is the same stack with a layer of HfO₂, less this stack's.", "check_against_measurements": "This method missed its check: for six elements, differences between mean shifts were 0.32 V off, where 0.25 was allowed and predicting no change gives 0.44. That supports a large change's direction, and not its size. The other quantities are unchecked. No measured shift was compared for Be. No measured shift was compared for Ga.", "limits": "There is no silicon channel, gate metal or fixed charge, and the layer was put at the interface by hand. The potentials have no explicit long-range electrostatics. PET-MAD's energies favour large dipoles more than r²SCAN's do, so it probably exaggerates differences between layers. The slab's free faces can set its gap. The melt's height is fixed by an assumed volume for each oxide, which the added thickness mostly repeats.", "note": "This is one small glass. Its step scatters from glass to glass by 0.6 to 1.2 V, depending on the layer, so only the mean of many is a prediction. A state's shares are as the DFT code divides it among the atoms, and another division would give other shares.", "zero_of_the_shifts": "The blank only adds HfO₂ to HfO₂, which should shift nothing, yet its vacuum step lies 0.26 ± 0.05 V from that of the stack with no layer, for an unknown cause. So the zero of these shifts is unsure by about that much, and those from the blank were mostly more negative than the measured ones.", "threshold_shift_of_all_cells_V": {"mean": 0.03, "standard_error": 0.076, "cells": 126, "mean_from_the_stack_with_no_layer": 0.293}, "r2SCAN": {"vacuum_step_hafnia_less_silica_eV": -1.092, "slab_gap_eV": 3.934, "highest_filled_state_shares": {"Si": 0.02, "O": 0.94, "Hf": 0.01, "Be": 0.0, "Ga": 0.03}, "lowest_empty_state_shares": {"Si": 0.06, "O": 0.57, "Hf": 0.04, "Be": 0.08, "Ga": 0.25}, "threshold_shift_V": -0.281, "largest_force_left_eV_per_angstrom": 0.07, "dopants": {"Be": {"effective_coordination_number": 3.11, "oxygen_bond_angstrom": 1.61, "share_of_its_oxygens_on_Si": 0.56, "share_of_its_oxygens_on_Hf": 0.11}, "Ga": {"effective_coordination_number": 3.83, "oxygen_bond_angstrom": 1.867, "share_of_its_oxygens_on_Si": 0.5, "share_of_its_oxygens_on_Hf": 0.36}}, "Si_O_Si_bridges": 42, "oxygens_on_one_Si": 12, "O_O_bonds": 0}, "structure_from_the_learned_potentials": {"cell_angstrom": [10.5, 10.5, 28.0], "elements": "Si Si Si O Si O Si O O O O Si Si Si Si O O Si O Si Si O O Si O Si O O Si O O Si O Si O Si Si O Si Si Si O O O O O O O O Si O O O O Si O O O O O O O O O O O O O O O O O O Hf Hf O O O O O O O O O Hf O O O O O O O O Hf O O O Hf O Hf O O Hf O Hf Hf Hf O O O Hf O O Hf Hf O O Hf O O Hf Hf O O O Hf Hf O O Hf Hf O Hf O O O O Hf Hf O O Hf O O Be O O Be O Ga Be O O O Ga Be O O Ga O O Ga", "tags": "101111000111011101011101101001101000010001110000010101001001000001010111211112112111222122212111221211221122222222112222112121111211212112121221111111111111111111", "positions_angstrom": [[4.519, 6.121, 10.478], [4.583, 10.281, 6.153], [5.35, 2.957, 13.508], [6.902, 7.411, 16.179], [1.536, 9.323, 12.227], [8.281, 3.798, 10.131], [7.96, 3.932, 8.539], [3.571, 0.845, 5.395], [2.392, 4.998, 7.657], [2.633, 3.268, 10.811], [5.788, 6.769, 9.722], [8.124, 4.284, 13.746], [2.43, 1.911, 5.912], [4.06, 9.996, 10.954], [4.275, 3.087, 10.565], [3.391, 0.731, 10.056], [4.439, 0.126, 7.756], [1.476, 3.779, 11.856], [9.932, 1.533, 7.411], [9.186, 4.845, 10.974], [9.377, 10.051, 10.883], [4.116, 6.781, 11.896], [4.771, 2.489, 8.934], [10.36, 2.112, 14.071], [4.909, 4.569, 10.581], [3.667, 1.329, 8.558], [3.162, 6.336, 9.686], [2.744, 3.464, 5.484], [8.448, 7.494, 6.71], [8.701, 5.136, 12.483], [4.734, 10.228, 12.438], [3.612, 7.319, 6.44], [0.92, 2.651, 12.89], [7.721, 10.218, 5.972], [0.664, 5.128, 5.791], [2.115, 6.365, 8.489], [6.062, 6.389, 8.179], [0.26, 10.245, 11.741], [2.249, 4.91, 6.032], [8.604, 1.15, 8.265], [9.87, 1.815, 5.808], [4.798, 2.489, 12.018], [5.381, 9.293, 10.291], [8.904, 6.227, 10.186], [9.361, 3.34, 5.47], [0.924, 1.578, 5.343], [7.606, 2.42, 8.08], [9.434, 7.773, 7.988], [8.337, 8.736, 5.669], [9.836, 7.284, 9.432], [4.711, 6.505, 7.318], [8.12, 9.88, 11.991], [7.852, 10.403, 7.584], [9.704, 8.624, 10.273], [9.651, 4.77, 6.214], [9.295, 4.494, 7.786], [0.752, 6.57, 9.286], [6.132, 10.405, 5.626], [3.072, 6.178, 5.384], [9.324, 3.378, 14.308], [4.128, 8.732, 5.854], [7.008, 7.414, 7.404], [8.808, 6.131, 5.879], [6.715, 4.896, 8.168], [2.352, 7.602, 7.45], [2.675, 9.105, 11.102], [8.712, 0.802, 5.228], [1.665, 5.031, 15.71], [2.51, 1.845, 7.539], [9.025, 0.692, 9.79], [5.506, 1.874, 14.704], [0.222, 4.339, 10.989], [8.612, 1.692, 22.698], [3.428, 6.715, 18.597], [8.22, 10.43, 18.5], [4.59, 0.338, 17.164], [7.242, 1.722, 18.506], [8.582, 3.443, 20.744], [2.153, 9.921, 13.577], [7.279, 5.327, 18.264], [0.928, 8.678, 22.772], [7.145, 8.614, 18.65], [4.257, 8.835, 15.63], [0.73, 1.847, 15.4], [4.737, 5.18, 21.228], [8.616, 8.684, 22.708], [8.58, 10.432, 20.752], [4.725, 6.558, 17.098], [5.857, 3.434, 20.932], [3.367, 1.685, 22.71], [8.585, 6.942, 20.743], [6.981, 10.356, 16.735], [0.612, 6.937, 20.943], [3.609, 3.464, 18.617], [3.314, 6.952, 14.034], [10.14, 3.48, 17.294], [3.368, 8.676, 22.698], [7.326, 6.934, 22.325], [9.468, 0.804, 13.787], [9.992, 5.188, 21.23], [7.363, 3.396, 16.629], [6.873, 3.448, 13.21], [7.321, 3.438, 22.324], [3.333, 6.914, 20.75], [8.41, 6.998, 18.647], [3.315, 0.187, 18.61], [9.992, 8.683, 21.241], [3.327, 10.437, 20.754], [3.328, 3.425, 20.745], [3.366, 5.171, 22.704], [9.993, 1.686, 21.237], [0.926, 1.686, 22.767], [0.923, 5.186, 22.762], [7.324, 10.436, 22.332], [5.586, 8.819, 17.034], [9.646, 10.39, 17.045], [0.605, 3.436, 20.946], [2.077, 10.432, 22.342], [6.177, 8.681, 22.756], [0.606, 10.433, 20.958], [8.472, 3.415, 18.467], [6.23, 5.181, 16.592], [6.172, 5.185, 22.754], [1.656, 7.273, 17.839], [8.613, 5.192, 22.695], [0.602, 5.327, 17.351], [6.036, 1.73, 16.636], [7.553, 5.466, 14.762], [9.73, 5.258, 19.107], [2.076, 6.928, 22.335], [0.318, 8.655, 17.216], [4.242, 8.707, 18.841], [4.736, 1.685, 21.234], [9.748, 8.66, 19.053], [6.174, 1.691, 22.757], [9.726, 1.634, 19.037], [4.529, 1.741, 19.223], [4.744, 8.68, 21.232], [0.475, 1.507, 17.312], [5.852, 10.435, 20.948], [2.182, 4.926, 18.506], [2.076, 3.432, 22.333], [5.858, 6.93, 20.934], [2.196, 2.01, 18.22], [4.729, 7.235, 13.224], [4.53, 4.266, 14.142], [9.665, 6.877, 17.032], [8.934, 9.959, 13.456], [1.086, 7.751, 12.666], [2.917, 5.052, 14.463], [2.476, 6.677, 12.598], [4.608, 5.153, 19.222], [9.092, 8.415, 14.006], [1.65, 10.13, 17.618], [6.273, 9.297, 11.943], [0.134, 8.002, 14.01], [0.95, 8.247, 15.294], [2.076, 5.085, 12.715], [2.722, 8.674, 14.795], [6.219, 7.826, 13.22], [4.854, 3.571, 17.021], [7.581, 7.386, 14.483]]}, "structure_after_r2SCAN": {"cell_angstrom": [10.5, 10.5, 28.0], "elements": "Si Si Si O Si O Si O O O O Si Si Si Si O O Si O Si Si O O Si O Si O O Si O O Si O Si O Si Si O Si Si Si O O O O O O O O Si O O O O Si O O O O O O O O O O O O O O O O O O Hf Hf O O O O O O O O O Hf O O O O O O O O Hf O O O Hf O Hf O O Hf O Hf Hf Hf O O O Hf O O Hf Hf O O Hf O O Hf Hf O O O Hf Hf O O Hf Hf O Hf O O O O Hf Hf O O Hf O O Be O O Be O Ga Be O O O Ga Be O O Ga O O Ga", "tags": "101111000111011101011101101001101000010001110000010101001001000001010111211112112111222122212111221211221122222222112222112121111211212112121221111111111111111111", "positions_angstrom": [[4.549, 6.142, 10.448], [4.583, 10.281, 6.153], [5.432, 3.066, 13.384], [7.054, 7.573, 16.086], [1.599, 9.384, 12.081], [8.3, 3.784, 10.128], [7.96, 3.932, 8.539], [3.571, 0.845, 5.395], [2.392, 4.998, 7.657], [2.696, 3.326, 10.738], [5.798, 6.826, 9.699], [8.195, 4.378, 13.651], [2.43, 1.911, 5.912], [4.114, 10.01, 10.9], [4.327, 3.126, 10.515], [3.391, 0.745, 10.051], [4.439, 0.126, 7.756], [1.526, 3.881, 11.736], [9.932, 1.533, 7.411], [9.244, 4.855, 10.896], [9.38, 10.09, 10.858], [4.188, 6.861, 11.834], [4.771, 2.489, 8.934], [10.436, 2.218, 13.956], [4.975, 4.602, 10.548], [3.667, 1.329, 8.558], [3.173, 6.3, 9.676], [2.744, 3.464, 5.484], [8.448, 7.494, 6.71], [8.867, 5.2, 12.421], [4.748, 10.197, 12.405], [3.612, 7.319, 6.44], [0.939, 2.763, 12.751], [7.721, 10.218, 5.972], [0.664, 5.128, 5.791], [2.115, 6.365, 8.489], [6.062, 6.389, 8.179], [0.33, 10.287, 11.57], [2.249, 4.91, 6.032], [8.604, 1.15, 8.265], [9.87, 1.815, 5.808], [4.878, 2.494, 11.932], [5.476, 9.405, 10.224], [8.894, 6.203, 10.086], [9.361, 3.34, 5.47], [0.924, 1.578, 5.343], [7.606, 2.42, 8.08], [9.434, 7.773, 7.988], [8.337, 8.736, 5.669], [9.829, 7.314, 9.434], [4.711, 6.505, 7.318], [8.15, 9.996, 11.996], [7.852, 10.403, 7.584], [9.567, 8.617, 10.301], [9.651, 4.77, 6.214], [9.295, 4.494, 7.786], [0.785, 6.674, 9.316], [6.132, 10.405, 5.626], [3.072, 6.178, 5.384], [9.341, 3.422, 14.235], [4.128, 8.732, 5.854], [7.008, 7.414, 7.404], [8.808, 6.131, 5.879], [6.715, 4.896, 8.168], [2.352, 7.602, 7.45], [2.746, 9.08, 10.98], [8.712, 0.802, 5.228], [1.735, 5.202, 15.557], [2.51, 1.845, 7.539], [9.027, 0.728, 9.778], [5.647, 2.018, 14.592], [0.289, 4.392, 10.818], [8.728, 1.927, 22.497], [3.53, 6.94, 18.409], [8.347, 10.635, 18.324], [4.693, 0.505, 16.972], [7.378, 1.925, 18.347], [8.698, 3.678, 20.542], [2.215, 10.054, 13.391], [7.392, 5.53, 18.134], [1.043, 8.913, 22.57], [7.25, 8.838, 18.486], [4.438, 9.029, 15.38], [0.862, 2.016, 15.253], [4.852, 5.415, 21.027], [8.732, 8.919, 22.506], [8.695, 10.666, 20.55], [4.818, 6.786, 16.906], [5.972, 3.668, 20.73], [3.482, 1.92, 22.509], [8.701, 7.177, 20.541], [7.1, 10.563, 16.564], [0.728, 7.172, 20.741], [3.714, 3.694, 18.43], [3.388, 7.067, 13.947], [10.256, 3.695, 17.136], [3.484, 8.91, 22.497], [7.442, 7.168, 22.123], [9.598, 0.878, 13.691], [10.108, 5.423, 21.028], [7.462, 3.601, 16.491], [6.926, 3.62, 13.044], [7.436, 3.673, 22.123], [3.449, 7.149, 20.549], [8.508, 7.225, 18.442], [3.429, 0.417, 18.423], [10.108, 8.918, 21.04], [3.442, 10.672, 20.552], [3.443, 3.66, 20.543], [3.482, 5.406, 22.503], [10.109, 1.921, 21.035], [1.041, 1.921, 22.565], [1.039, 5.421, 22.561], [7.44, 10.67, 22.131], [5.688, 9.028, 16.858], [9.765, 10.615, 16.866], [0.72, 3.671, 20.744], [2.193, 10.666, 22.14], [6.293, 8.916, 22.554], [0.721, 10.668, 20.757], [8.593, 3.638, 18.292], [6.322, 5.375, 16.481], [6.287, 5.419, 22.552], [1.753, 7.494, 17.681], [8.729, 5.427, 22.494], [0.702, 5.56, 17.193], [6.141, 1.924, 16.531], [7.639, 5.583, 14.65], [9.846, 5.498, 18.914], [2.192, 7.163, 22.134], [0.438, 8.882, 17.04], [4.352, 8.926, 18.647], [4.851, 1.92, 21.032], [9.856, 8.885, 18.86], [6.289, 1.926, 22.556], [9.852, 1.852, 18.865], [4.678, 1.976, 19.0], [4.86, 8.914, 21.03], [0.598, 1.72, 17.162], [5.967, 10.67, 20.746], [2.296, 5.155, 18.324], [2.192, 3.667, 22.131], [5.974, 7.165, 20.732], [2.328, 2.224, 18.038], [4.811, 7.315, 13.16], [4.575, 4.364, 13.955], [9.772, 7.107, 16.834], [9.0, 10.054, 13.418], [1.15, 7.833, 12.568], [2.994, 5.162, 14.326], [2.544, 6.78, 12.5], [4.73, 5.377, 19.016], [9.204, 8.52, 13.927], [1.767, 10.347, 17.448], [6.333, 9.358, 11.894], [0.245, 8.109, 13.913], [1.097, 8.424, 15.15], [2.121, 5.192, 12.584], [2.86, 8.863, 14.623], [6.308, 7.885, 13.144], [4.942, 3.792, 16.824], [7.697, 7.488, 14.377]]}, "run_times": ["melt and quench of 2 cells with the learned potential PET-MAD, 64 runs (162 atoms): 2,162 to 5,181 s each on 4 vCPUs (AMD EPYC, Intel Xeon).", "r²SCAN relaxation, 127 runs (162 atoms): 99 to 544 s each on 16 vCPUs (AMD EPYC, Intel Xeon).", "HSE06 single point, 4 runs (162 atoms): 390 to 727 s each on 16 vCPUs (AMD EPYC, Intel Xeon)."]}